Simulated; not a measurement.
{"property": "XPS core-level shifts at a defect", "host": "cuprite Cu₂O", "formula": "Cu2O", "space_group": "Pn-3m", "defect": "Na on a site of Cu", "symbol": "Na_Cu(0)", "charge": 0, "series": ["Core-level shifts of the host's atoms around a guest on a site of Cu in cuprite Cu₂O"], "method": "Every value is calculated by DFT, and not measured, in the plane-wave PAW program VASP 6.6.1. The cell has 120 sites, on a lattice from r²SCAN in our DFT code, with one mean-value k-point, a cutoff of 410 eV, a finer grid for the density than usual and the PAW files Cu, Na_pv and O. The start is the lowest state of this charge in an earlier search of many sites, shapes and spins, in r²SCAN and HSE06. Its relaxation is in the meta-GGA r²SCAN, as a closed shell. That state's bonds, charges and core levels are used to choose at most three atoms, within 5.5 Å of the defect. On that structure, r²SCAN, the screened hybrid HSE06 and the GGA PBEsol give each one's binding energy as the difference of two total energies (ΔSCF), without and with a whole core hole. Its electron leaves the cell, the valence electrons relax, and the atoms and the other core electrons are held. The hole has no spin, and there is no spin–orbit coupling. Such an energy holds a constant of the PAW file, so only its shift is given, from a reference in the same supercell. Our own code aligns each cell with the perfect one by its far atoms' core levels, and takes out the potential of a charged defect's images, as Kumagai and Oba's point charges (Phys. Rev. B 89, 195205) in the crystal's calculated static permittivity. Bader charges are from critic2, with the smooth valence density summed in the whole density's basins, so they can differ from all-electron ones. The warm-ups start from neutral atoms' density, which in a charged cell draws a harmless warning from VASP's mixer (BRMIX).", "definitions": "A positive shift is to a higher binding energy. It's that between two peaks of one sample, with one Fermi level, in the limit of few defects. A defect that moves the Fermi level also moves all the peaks together, which isn't counted. A charged defect's own potential is counted, with no screening by free carriers or by a nearby defect of the other sign. The initial-state part is from the Kohn–Sham core level in the ground state, and the screening part is the rest, which is negative where the electrons screen the hole better than at the reference. The final state is the one that an SCF with a closed shell reached, and there are no satellites, widths or intensities. Few atoms lie beside a dilute defect, so a shift doesn't show that its peak could be seen. A small v is a vacancy.", "lab_check": "This method missed its lab check, whose mark was a mean miss of 25%. On 36 shifts of a host's atom with one or two known bonds changed, r²SCAN's mean miss was 0.63 eV, or 56% of the measured shifts' mean size (59% in HSE06 and 52% in PBEsol). Of the 34 that were measured at 0.3 eV or more, it gave 33 the right sign and 1 almost no shift, but it gave the smaller shift of Si–H in silicon the wrong sign. All are lines of O, C, Si, Ge or As, so no metal's line was checked, and none was measured at a lone defect in a bulk crystal. They are of the same bond at a surface, at an interface or in a film, where its strain, screening and charge differ. Our shift was too large in 13 of the 14 where our defect was charged (mostly O–H), and too small in 15 of the 22 where it was neutral. On 6 shifts between two forms of a guest, mostly in heavily doped or implanted samples, r²SCAN's mean miss was 2.55 eV (89%), with every sign right. Most of that miss is from two shifts in SiO₂ between forms of opposite charge, which it made about 2.5 times too large.", "known_error": "In our tests in r²SCAN, a cell about twice as large moved 35 shifts at 16 charged defects by a mean 0.02 eV (1.5% of their mean size) and at most 0.08, and 12 shifts at 6 neutral ones by a mean 0.04 eV (6%) and at most 0.15, at a deep defect in silicon. A cutoff of 600 eV with harder PAW files for the light elements moved 20 shifts by a mean 0.01 eV (0.7%). Like atoms' core levels in the perfect cells differ by up to 0.04 eV, and mostly by under 0.01, so a shift of under 0.1 eV means little. Searching 61 defects again, with three times the random moves, found a lower state at 7 of their 183 stable charges (4%).", "notes": ["Na's own line isn't given, as this defect is the reference for Na's other forms in this crystal."], "lines": [{"line": "O 1s", "atom": "O3", "which": "the O whose bonds the defect changes most, or one of several such, which is on or near a site of its own, 2.1 Å from the nearest part of the defect", "neighbours_in_r²SCAN": "3 Cu at 1.81 Å and 1 Na at 2.10 Å", "Bader_charge_in_r²SCAN_e": -1.14, "against": "the line of O in the perfect crystal", "shift_eV": {"r²SCAN": -0.82, "HSE06": -0.85, "PBEsol": -0.83}, "agreement_between_methods": "The three methods agree on the sign. They span 0.03 eV, or 4% of their mean size.", "parts_in_r²SCAN_eV": {"initial_state": -0.9, "screening": 0.08}, "alignment_and_images_included_in_r²SCAN_eV": -0.03, "reference_sites_in_r²SCAN": [{"neighbours": "4 Cu at 1.84 Å", "Bader_charge_e": -1.1}]}, {"line": "Cu 2p", "atom": "Cu4", "which": "of the Cu at and around the defect, the one with the largest initial-state shift, which is on or near a site of its own, 3.1 Å from the nearest part of the defect", "neighbours_in_r²SCAN": "2 O at 1.83 to 1.84 Å", "Bader_charge_in_r²SCAN_e": 0.54, "against": "the line of Cu in the perfect crystal", "shift_eV": {"r²SCAN": 0.16, "HSE06": 0.18, "PBEsol": 0.15}, "agreement_between_methods": "The three methods agree on the sign. They span 0.03 eV, or 18% of their mean size.", "parts_in_r²SCAN_eV": {"initial_state": 0.09, "screening": 0.07}, "alignment_and_images_included_in_r²SCAN_eV": -0.03, "reference_sites_in_r²SCAN": [{"neighbours": "2 O at 1.84 Å", "Bader_charge_e": 0.55}]}], "structure_in_r²SCAN": {"shape": "One Na lies on a 2-fold site of Cu, with 2 O at 2.10 Å.", "largest_force_eV_per_Å": 0.04, "triplet_above_the_closed_shell_at_this_structure_and_k_point_eV": 1.04, "nearest_and_most_shifted_atoms": {"columns": "atom, x, y and z (Å from the defect's middle), Bader charge (e), and initial-state shift (eV; Cu 2p and O 1s) from its own site in the perfect crystal, or for one of the defect's own atoms from its reference", "rows": ["Na1 0.000 0.000 0.000 +0.84 –", "O2 -1.213 1.218 -1.211 -1.14 -0.89", "O3 1.195 -1.207 1.240 -1.14 -0.90", "Cu4 2.156 0.007 -2.180 +0.54 +0.09", "Cu5 -0.025 -2.176 -2.183 +0.54 +0.08", "Cu6 2.165 2.196 0.012 +0.54 +0.08", "Cu7 -2.201 -2.177 0.020 +0.54 +0.08", "Cu8 -2.188 0.003 2.203 +0.54 +0.08", "Cu9 -0.004 2.193 2.204 +0.54 +0.08", "Cu10 2.196 -2.211 0.108 +0.54 -0.02", "Cu11 -2.218 2.217 -0.078 +0.54 -0.02", "Cu12 -2.235 0.113 -2.222 +0.54 -0.02", "Cu13 -0.108 2.240 -2.222 +0.54 +0.00", "Cu14 2.213 -0.101 2.255 +0.54 -0.02", "Cu15 0.082 -2.223 2.247 +0.54 -0.01", "O16 3.142 1.055 -1.041 -1.11 +0.11", "O17 -1.069 -3.160 -1.037 -1.11 +0.09", "O18 1.028 -1.045 -3.174 -1.11 +0.09", "O19 1.038 3.188 1.066 -1.11 +0.09", "O20 -3.186 -1.046 1.076 -1.11 +0.10"]}, "primitive_cell_Å": ["4.2470 0.0000 0.0000", "0.0000 4.2470 0.0000", "0.0000 0.0000 4.2470"], "supercell_matrix": [[-2, 1, 2], [2, -2, 1], [2, 1, 2]], "nearest_image_Å": 12.7}, "run_times": ["r²SCAN relaxation in VASP, with core levels and a triplet's single point (120 atoms): 956 s on 16 vCPUs (AMD EPYC).", "r²SCAN relaxation of the perfect cell in VASP, with core levels (120 atoms): 454 s on 16 vCPUs (AMD EPYC).", "r²SCAN single point in VASP, and its Bader charges in critic2, 2 runs (120 atoms): 458 to 504 s each on 16 vCPUs (Intel Xeon).", "r²SCAN single points without a core hole and with each, in VASP, from a semilocal warm-up, 3 runs (120 atoms): 741 to 1,019 s each on 16 vCPUs (AMD EPYC).", "HSE06 single point without a core hole, in VASP, from a semilocal warm-up, 2 runs (120 atoms): 1,892 to 2,066 s each on 16 vCPUs (AMD EPYC).", "HSE06 single point with a core hole, in VASP, from a semilocal warm-up, 4 runs (120 atoms): 1,105 to 2,310 s each on 16 vCPUs (AMD EPYC, Intel Xeon).", "PBEsol single points without a core hole and with each, in VASP, from a semilocal warm-up, 3 runs (120 atoms): 308 to 700 s each on 16 vCPUs (AMD EPYC, Intel Xeon).", "PBEsol single point without a core hole, in VASP, from a semilocal warm-up (120 atoms): 175 s on 16 vCPUs (AMD EPYC)."]}